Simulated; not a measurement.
{"material": "NiB on Si(111)", "family": "metallic compounds on silicon and germanium", "design": {"semiconductor": "Si", "face": "(111)", "contact": "NiB"}, "name": "NiB on Si(111)", "semiconductor": "Si", "semiconductor_face": "(111)", "contact": "NiB", "contact_structure": "relaxed from COD 9008947", "contact_space_group": "Cmcm", "spin": "none, so any magnetic order is left out", "terminating_element": null, "segregated_element": null, "method": "Periodic cells of alternating semiconductor and contact, each with two interfaces and its own orientation of the contact, which takes the strain. The learned potential PET-MAD chose each cell's endings and arrangement. Our DFT code then relaxed all but the semiconductor's middle in r²SCAN (PAW, 480 eV). A barrier joins r²SCAN's Fermi level to the bulk's HSE06 band edges through the electrostatic potential in that middle, with spin–orbit coupling in the valence edge. It and the interface energy are means of the cell's two interfaces. The interface energy is against the bulk semiconductor and the strained contact, whose strain energy is the learned potential's, at the chemical potentials given, which are in the middle of any range that is left free, and against the pure element for any added atoms. That with no reservoir has each cell at the potentials that favour it least, of those that the two crystals allow. A relaxation has settled once its forces are under 0.12 eV/Å and the next step promises under 0.03 eV, or once they are under 0.35 eV/Å and two steps have gained under 0.03 eV.", "check_against_measurements": {"summary": "This method failed its comparison with measurements on such contacts. Against published barriers of 12 compound contacts on Si and Ge, half of them sputtered nitrides and most with one reading, it was 0.30 eV off (root mean square). The difference between two contacts was 0.36 eV off, which is worse than the 0.26 eV of predicting none, and had the right sign in only 7 of 18 pairs that differ by 0.2 eV or more. Three of the nitrides, including the worst miss, had an amorphous layer at the interface, which the calculation lacks, but it fails without them too. SiGe and interface energies are unchecked. So these values are this method's, and aren't known to be a real contact's.", "properties": {}}, "notes": ["every interface is clean and at 0 K; the search lets the outer 3 to 4 Å of each crystal mix, which for a reactive metal can take up most or all of the contact, as that may be only 11 Å thick", "the search is short and can miss the lowest arrangement, and the barriers have no image lowering or band bending", "the k-mesh is shifted to leave out the zone's centre, so states at a band's very edge aren't sampled; a negative barrier means that the Fermi level lies in the band, and its size is rough", "VASP supplied the band edges' small steps from the k-mesh to the true extrema, and the spin–orbit shift"], "caution": "Some of these results are doubtful; see the notes after them.", "electron_barrier_eV": 0.58, "hole_barrier_eV": 0.54, "hse06_band_gap_eV": 1.12, "interface_energy_J_per_m2": 0.18, "interface_energy_with_no_reservoir_J_per_m2": 0.7, "values_are": "means over the cells", "cells_without_a_result": 0, "barrier_standard_error_eV": 0.1, "barrier_standard_error_is": "from the 0.14 eV by which such a contact's cells usually scatter", "chemical_potentials_against_the_elements_eV": {"Si": 0.0, "Ni": -0.25, "B": -0.25}, "cells": [{"contact_face": "(010)", "contact_strains_percent": [3.4, -4.4], "area_angstrom2": 102.5, "formula": "B72Ni97Si120", "electron_barrier_eV": 0.62, "hole_barrier_eV": 0.5, "interface_energy_J_per_m2": 0.21, "k_mesh": [4, 2, 1], "largest_force_eV_per_angstrom": 0.095, "relaxation_settled": true, "thickest_mixed_layer_angstrom": 1.6, "contact_atoms": 169, "contact_atoms_over_3.6_angstrom_from_the_semiconductors": 102, "structure_from_the_learned_potential": {"lattice_angstrom": [[0.0, 6.662, 0.0], [-15.386, 0.0, 0.0], [5.762, 2.985, 36.045]], "species": ["B", "B", "B", "B", "B", "B", "B", "B", "B", "B", "B", "B", "B", "B", "B", "B", "B", "B", "B", "B", "B", "B", "B", "B", "Ni", "Ni", "Ni", "Ni", "Ni", "Ni", "Ni", "Ni", "Ni", "Ni", "Ni", "Ni", "Ni", "Ni", "Ni", "Ni", "Ni", "Ni", "Ni", "Ni", "Ni", "Ni", "Ni", "Ni", "Si", "Si", "Si", "Si", "Si", "Si", "Si", "Si", "Si", "Si", "Si", "Si", "Si", "Si", "Si", "Si", "Si", "Si", "Si", "Si", "Si", "Si", "Si", "Si", "Si", "Si", "Si", "Si", "Si", "Si", "Si", "Si", "Si", "Si", "Si", "Si", "Si", "Si", "Si", "Si", "Si", "Si", "Si", "Si", "Si", "Si", "Si", "Si", "Si", "Si", "Si", "Si", "Si", "Si", "Si", "Si", "Si", "Si", "Si", "Si", "Si", "Si", "Si", "Si", "Si", "Si", "Si", "Si", "Si", "Si", "Si", "Si", "Si", "Si", "Si", "Si", "Si", "Si", "Si", "Si", "Si", "Si", "Si", "Si", "Si", "Si", "Si", "Si", "Si", "Si", "Si", "Si", "Si", "Si", "Si", "Si", "Si", "Si", "Si", "Si", "Si", "Si", "Si", "Si", "Si", "Si", "Si", "Si", "Ni", "Ni", "Si", "Si", "Si", "Si", "Si", "Si", "Si", "Si", "Si", "Si", "Si", "Si", "Ni", "Ni", "Ni", "Ni", "Ni", "Ni", "Ni", "Ni", "Ni", "Ni", "Ni", "Ni", "Ni", "Ni", "Ni", "Ni", "Ni", "Ni", "Ni", "Ni", "Ni", "Ni", "Ni", "B", "B", "B", "B", "B", "B", "B", "B", "B", "B", "B", "B", "B", "B", "B", "B", "B", "B", "B", "B", "B", "B", "B", "B", "Ni", "Ni", "Ni", "Ni", "Ni", "Ni", "Ni", "Ni", "Ni", "Ni", "Ni", "Ni", "Ni", "Ni", "Ni", "Ni", "Ni", "Ni", "Ni", "Ni", "Ni", "Ni", "Ni", "Ni", "B", "B", "B", "B", "B", "B", "B", "B", "B", "B", "B", "B", "B", "B", "B", "B", "B", "B", "B", "B", "B", "B", "B", "B", "Ni", "Ni", "Ni", "Ni", "Ni", "Ni", "Ni", "Ni", "Ni", "Ni", "Ni", "Ni", "Ni", "Ni", "Ni", "Ni", "Ni", "Ni", "Ni", "Ni", "Ni", "Ni", "Ni", "Ni"], "cartesian_positions_angstrom": [[-10.906, 4.851, -14.845], [-13.495, 3.777, -14.847], [-14.801, 6.564, -14.839], [-12.232, 0.977, -14.864], [-9.61, 2.084, -14.822], [-8.356, 5.962, -14.798], [-7.065, 3.187, -14.769], [-0.705, 2.691, -14.766], [-1.952, 5.463, -14.747], [-3.248, 1.554, -14.728], [-5.793, 0.413, -14.721], [-4.547, 4.307, -14.732], [-11.585, 6.236, -13.889], [-12.84, 2.374, -13.866], [-9.016, 0.688, -13.801], [-10.268, 3.447, -13.816], [-14.121, 5.18, -13.829], [-0.069, 1.333, -13.783], [-7.728, 4.57, -13.766], [-1.287, 4.109, -13.744], [-2.554, 0.194, -13.725], [-6.418, 1.778, -13.719], [-5.203, 5.676, -13.716], [-3.922, 2.924, -13.714], [-10.933, 1.487, -13.37], [-12.18, 4.283, -13.318], [-13.565, 0.484, -13.313], [-8.324, 2.604, -13.235], [-9.66, 5.385, -13.257], [-14.719, 3.247, -13.285], [-7.167, 6.534, -13.21], [-0.611, 6.076, -13.255], [-2.011, 2.248, -13.179], [-5.832, 3.702, -13.183], [-4.458, 0.894, -13.151], [-3.246, 4.898, -13.18], [-11.678, 6.237, -11.888], [-10.307, 3.269, -11.749], [-12.712, 2.327, -11.805], [-9.163, 0.769, -11.693], [-14.053, 5.165, -11.761], [-1.096, 4.236, -11.643], [-2.346, 0.242, -11.636], [-7.777, 4.548, -11.69], [-0.116, 1.537, -11.67], [-5.393, 5.655, -11.611], [-4.019, 2.873, -11.605], [-6.384, 1.645, -11.58], [-9.763, 5.365, -10.822], [-12.142, 4.283, -10.8], [-3.269, 4.931, -10.839], [-13.566, 0.514, -10.874], [-14.521, 3.273, -10.583], [-11.062, 1.276, -10.511], [-0.43, 6.186, -10.549], [-8.41, 2.637, -10.563], [-4.348, 0.787, -10.571], [-5.943, 3.658, -10.545], [-2.003, 2.393, -10.57], [-7.34, 6.502, -10.536], [-11.48, 4.472, -7.723], [-11.458, 0.187, -8.348], [-9.425, 3.276, -8.384], [-13.552, 3.336, -8.351], [-13.484, 1.103, -7.522], [-3.911, 0.085, -8.294], [-0.07, 6.567, -8.233], [-1.944, 3.205, -8.284], [-5.773, 3.399, -8.209], [-7.631, 6.65, -8.2], [-3.82, 4.472, -7.533], [-5.779, 1.171, -7.423], [-9.538, 1.135, -7.418], [-0.046, 4.375, -7.437], [-1.96, 1.049, -7.421], [-7.669, 4.465, -7.405], [-5.77, 1.11, -5.104], [-7.693, 4.442, -5.104], [-1.923, 1.11, -5.104], [-3.846, 4.442, -5.104], [-13.462, 1.11, -5.104], [0.0, 4.442, -5.104], [-9.616, 1.11, -5.104], [-11.539, 4.442, -5.104], [-3.846, 2.221, -4.318], [-5.77, 5.552, -4.318], [0.0, 2.221, -4.318], [-1.923, 5.552, -4.318], [-11.539, 2.221, -4.318], [-13.462, 5.552, -4.318], [-7.693, 2.221, -4.318], [-9.616, 5.552, -4.318], [-3.846, 2.221, -1.963], [-5.77, 5.552, -1.963], [0.0, 2.221, -1.963], [-1.923, 5.552, -1.963], [-11.539, 2.221, -1.963], [-13.462, 5.552, -1.963], [-7.693, 2.221, -1.963], [-9.616, 5.552, -1.963], [-1.923, 3.331, -1.178], [-3.846, 0.0, -1.178], [-13.462, 3.331, -1.178], [0.0, 6.662, -1.178], [-9.616, 3.331, -1.178], [-11.539, 6.662, -1.178], [-5.77, 3.331, -1.178], [-7.693, 6.662, -1.178], [-1.923, 3.331, 1.178], [-3.846, 6.662, 1.178], [-13.462, 3.331, 1.178], [0.0, 6.662, 1.178], [-9.616, 3.331, 1.178], [-11.539, 6.662, 1.178], [-5.77, 3.331, 1.178], [-7.693, 6.662, 1.178], [0.0, 4.442, 1.963], [-1.923, 1.11, 1.963], [-11.539, 4.442, 1.963], [-13.462, 1.11, 1.963], [-7.693, 4.442, 1.963], [-9.616, 1.11, 1.963], [-3.846, 4.442, 1.963], [-5.77, 1.11, 1.963], [0.0, 4.442, 4.318], [-1.923, 1.11, 4.318], [-11.539, 4.442, 4.318], [-13.462, 1.11, 4.318], [-7.693, 4.442, 4.318], [-9.616, 1.11, 4.318], [-3.846, 4.442, 4.318], [-5.77, 1.11, 4.318], [-13.462, 5.552, 5.104], [0.0, 2.221, 5.104], [-9.616, 5.552, 5.104], [-11.539, 2.221, 5.104], [-5.77, 5.552, 5.104], [-7.693, 2.221, 5.104], [-1.923, 5.552, 5.104], [-3.846, 2.221, 5.104], [-11.648, 2.184, 7.431], [-1.881, 5.586, 7.431], [-9.681, 5.595, 7.454], [-7.541, 2.23, 7.495], [-3.732, 2.24, 7.415], [-13.491, 5.486, 7.47], [-5.668, 5.518, 7.491], [-0.059, 2.183, 7.521], [-7.657, 6.627, 8.089], [-3.757, 0.057, 8.232], [-11.627, 6.658, 8.262], [-13.532, 3.234, 8.269], [-1.92, 3.438, 8.298], [-15.377, 6.588, 8.377], [-9.999, 3.489, 8.441], [-5.557, 3.299, 8.334], [-8.451, 2.36, 9.548], [-8.028, -0.068, 10.237], [-3.471, 0.21, 10.569], [-11.972, 6.534, 10.627], [-2.156, 4.068, 10.624], [-13.549, 2.764, 10.614], [-10.974, 3.831, 10.677], [-14.978, 5.592, 10.659], [-4.694, 3.091, 10.642], [-8.223, 4.457, 10.636], [-0.555, 1.33, 10.83], [-9.809, 1.046, 10.934], [-6.069, 5.956, 11.118], [-7.06, 1.79, 11.181], [-15.512, 3.508, 11.668], [-12.976, 4.741, 11.673], [-2.63, 2.082, 11.696], [-1.613, 6.086, 11.704], [-13.884, 0.69, 11.707], [-4.034, 5.007, 11.766], [-10.02, 5.596, 11.759], [-11.672, 1.93, 11.77], [-6.412, 3.876, 11.984], [-5.065, 1.201, 11.9], [-9.054, 2.911, 11.976], [-0.637, 1.425, 13.245], [-13.565, 2.708, 13.253], [-14.869, 5.455, 13.245], [-2.01, 4.161, 13.277], [-11.024, 3.798, 13.317], [-12.125, 6.496, 13.304], [-9.646, 0.918, 13.375], [-4.477, 3.107, 13.415], [-8.308, 4.836, 13.426], [-5.861, 5.92, 13.442], [-3.266, 0.297, 13.385], [-7.118, 1.961, 13.464], [-15.452, 3.437, 13.789], [-14.094, 0.689, 13.798], [-12.903, 4.593, 13.813], [-2.587, 2.255, 13.834], [-1.364, 6.168, 13.823], [-10.254, 5.656, 13.858], [-11.616, 1.8, 13.85], [-3.891, 5.046, 13.892], [-6.441, 3.956, 13.99], [-9.049, 2.867, 13.961], [-5.156, 1.179, 13.961], [-7.753, 0.077, 14.022], [-13.512, 5.953, 14.81], [-0.697, 4.803, 14.818], [-14.775, 2.052, 14.819], [-12.268, 3.168, 14.848], [-1.935, 0.909, 14.851], [-9.688, 4.26, 14.9], [-3.206, 3.677, 14.899], [-10.959, 0.388, 14.892], [-4.506, 6.449, 14.941], [-5.781, 2.576, 14.955], [-8.42, 1.463, 14.961], [-7.1, 5.352, 14.979], [-15.413, 0.1, 15.413], [-14.162, 3.998, 15.409], [-12.877, 1.214, 15.436], [-2.58, 5.629, 15.461], [-1.294, 2.855, 15.422], [-6.438, 0.643, 15.542], [-5.143, 4.53, 15.514], [-3.843, 1.746, 15.493], [-9.066, 6.184, 15.523], [-7.746, 3.397, 15.527], [-11.598, 5.097, 15.45], [-10.355, 2.314, 15.48], [-13.518, 5.926, 16.968], [-12.268, 3.155, 16.982], [-10.992, 0.367, 17.002], [-0.659, 4.814, 16.964], [-14.778, 2.044, 16.965], [-4.487, 6.47, 17.017], [-3.196, 3.695, 16.994], [-1.918, 0.922, 16.978], [-7.106, 5.356, 17.032], [-5.786, 2.586, 17.026], [-9.704, 4.243, 17.011], [-8.415, 1.465, 17.029], [-15.406, 0.094, 17.554], [-14.152, 3.982, 17.563], [-12.889, 1.203, 17.575], [-2.559, 5.641, 17.566], [-1.283, 2.868, 17.56], [-6.448, 0.64, 17.592], [-5.142, 4.528, 17.585], [-3.842, 1.754, 17.574], [-9.064, 6.188, 17.595], [-7.759, 3.413, 17.588], [-11.625, 5.086, 17.573], [-10.354, 2.306, 17.581], [-14.78, 5.363, 18.571], [-13.52, 2.588, 18.585], [-12.261, 6.474, 18.588], [-1.917, 4.255, 18.568], [-0.652, 1.479, 18.568], [-5.792, 5.914, 18.563], [-4.489, 3.141, 18.561], [-3.196, 0.367, 18.564], [-8.412, 4.803, 18.57], [-7.102, 2.029, 18.558], [-10.99, 3.699, 18.577], [-9.706, 0.919, 18.578], [-1.285, 6.193, 19.154], [-15.404, 3.414, 19.168], [-14.152, 0.64, 19.174], [-3.84, 5.082, 19.134], [-2.558, 2.307, 19.141], [-7.752, 0.085, 19.129], [-6.448, 3.972, 19.122], [-5.139, 1.194, 19.125], [-10.352, 5.648, 19.159], [-9.061, 2.868, 19.136], [-12.887, 4.532, 19.177], [-11.617, 1.76, 19.17], [-14.785, 5.346, 20.719], [-13.507, 2.58, 20.729], [-12.249, 6.495, 20.721], [-1.931, 4.242, 20.682], [-0.675, 1.469, 20.703], [-5.792, 5.915, 20.624], [-4.495, 3.122, 20.632], [-3.218, 0.356, 20.664], [-8.403, 4.815, 20.638], [-7.107, 2.028, 20.622], [-10.966, 3.722, 20.691], [-9.676, 0.931, 20.666]]}, "structure_relaxed_in_r2scan": {"lattice_angstrom": [[0.0, 6.662, 0.0], [-15.386, 0.0, 0.0], [5.754, 2.984, 36.087]], "species": ["B", "B", "B", "B", "B", "B", "B", "B", "B", "B", "B", "B", "B", "B", "B", "B", "B", "B", "B", "B", "B", "B", "B", "B", "Ni", "Ni", "Ni", "Ni", "Ni", "Ni", "Ni", "Ni", "Ni", "Ni", "Ni", "Ni", "Ni", "Ni", "Ni", "Ni", "Ni", "Ni", "Ni", "Ni", "Ni", "Ni", "Ni", "Ni", "Si", "Si", "Si", "Si", "Si", "Si", "Si", "Si", "Si", "Si", "Si", "Si", "Si", "Si", "Si", "Si", "Si", "Si", "Si", "Si", "Si", "Si", "Si", "Si", "Si", "Si", "Si", "Si", "Si", "Si", "Si", "Si", "Si", "Si", "Si", "Si", "Si", "Si", "Si", "Si", "Si", "Si", "Si", "Si", "Si", "Si", "Si", "Si", "Si", "Si", "Si", "Si", "Si", "Si", "Si", "Si", "Si", "Si", "Si", "Si", "Si", "Si", "Si", "Si", "Si", "Si", "Si", "Si", "Si", "Si", "Si", "Si", "Si", "Si", "Si", "Si", "Si", "Si", "Si", "Si", "Si", "Si", "Si", "Si", "Si", "Si", "Si", "Si", "Si", "Si", "Si", "Si", "Si", "Si", "Si", "Si", "Si", "Si", "Si", "Si", "Si", "Si", "Si", "Si", "Si", "Si", "Si", "Si", "Ni", "Ni", "Si", "Si", "Si", "Si", "Si", "Si", "Si", "Si", "Si", "Si", "Si", "Si", "Ni", "Ni", "Ni", "Ni", "Ni", "Ni", "Ni", "Ni", "Ni", "Ni", "Ni", "Ni", "Ni", "Ni", "Ni", "Ni", "Ni", "Ni", "Ni", "Ni", "Ni", "Ni", "Ni", "B", "B", "B", "B", "B", "B", "B", "B", "B", "B", "B", "B", "B", "B", "B", "B", "B", "B", "B", "B", "B", "B", "B", "B", "Ni", "Ni", "Ni", "Ni", "Ni", "Ni", "Ni", "Ni", "Ni", "Ni", "Ni", "Ni", "Ni", "Ni", "Ni", "Ni", "Ni", "Ni", "Ni", "Ni", "Ni", "Ni", "Ni", "Ni", "B", "B", "B", "B", "B", "B", "B", "B", "B", "B", "B", "B", "B", "B", "B", "B", "B", "B", "B", "B", "B", "B", "B", "B", "Ni", "Ni", "Ni", "Ni", "Ni", "Ni", "Ni", "Ni", "Ni", "Ni", "Ni", "Ni", "Ni", "Ni", "Ni", "Ni", "Ni", "Ni", "Ni", "Ni", "Ni", "Ni", "Ni", "Ni"], "cartesian_positions_angstrom": [[-10.906, 4.851, -14.873], [-13.495, 3.776, -14.864], [-14.804, 6.564, -14.858], [-12.225, 0.976, -14.884], [-9.599, 2.089, -14.832], [-8.338, 5.97, -14.82], [-7.057, 3.192, -14.79], [-0.685, 2.702, -14.797], [-1.934, 5.473, -14.78], [-3.247, 1.561, -14.758], [-5.794, 0.413, -14.755], [-4.549, 4.305, -14.766], [-11.588, 6.238, -13.909], [-12.834, 2.373, -13.887], [-8.996, 0.702, -13.813], [-10.262, 3.445, -13.822], [-14.129, 5.174, -13.844], [-0.068, 1.343, -13.797], [-7.708, 4.575, -13.781], [-1.261, 4.119, -13.766], [-2.549, 0.204, -13.746], [-6.408, 1.777, -13.726], [-5.21, 5.671, -13.74], [-3.926, 2.919, -13.74], [-10.929, 1.49, -13.392], [-12.17, 4.284, -13.344], [-13.56, 0.479, -13.342], [-8.309, 2.61, -13.261], [-9.654, 5.396, -13.3], [-14.718, 3.249, -13.298], [-7.147, 6.526, -13.228], [-0.627, 6.094, -13.262], [-1.991, 2.254, -13.23], [-5.82, 3.704, -13.198], [-4.474, 0.896, -13.2], [-3.234, 4.899, -13.241], [-11.671, 6.245, -11.906], [-10.293, 3.241, -11.747], [-12.696, 2.344, -11.83], [-9.136, 0.784, -11.702], [-14.071, 5.16, -11.767], [-1.075, 4.231, -11.652], [-2.375, 0.299, -11.648], [-7.741, 4.559, -11.695], [-0.14, 1.547, -11.678], [-5.371, 5.66, -11.629], [-4.007, 2.816, -11.628], [-6.369, 1.646, -11.594], [-9.754, 5.364, -10.936], [-12.119, 4.297, -10.858], [-3.25, 4.911, -10.955], [-13.585, 0.528, -10.969], [-14.481, 3.252, -10.582], [-11.076, 1.245, -10.504], [-0.454, 6.207, -10.554], [-8.395, 2.656, -10.548], [-4.343, 0.746, -10.539], [-5.912, 3.651, -10.551], [-2.013, 2.441, -10.554], [-7.332, 6.51, -10.538], [-11.488, 4.457, -7.731], [-11.457, 0.183, -8.332], [-9.418, 3.265, -8.367], [-13.583, 3.318, -8.348], [-13.5, 1.087, -7.516], [-3.922, 0.113, -8.269], [-0.095, 6.564, -8.246], [-1.938, 3.205, -8.282], [-5.765, 3.411, -8.219], [-7.627, 6.659, -8.213], [-3.819, 4.482, -7.53], [-5.788, 1.182, -7.408], [-9.537, 1.125, -7.411], [-0.057, 4.379, -7.423], [-1.963, 1.058, -7.406], [-7.663, 4.47, -7.404], [-5.77, 1.11, -5.104], [-7.693, 4.442, -5.104], [-1.923, 1.11, -5.104], [-3.846, 4.442, -5.104], [-13.462, 1.11, -5.104], [0.0, 4.442, -5.104], [-9.616, 1.11, -5.104], [-11.539, 4.442, -5.104], [-3.846, 2.221, -4.318], [-5.77, 5.552, -4.318], [0.0, 2.221, -4.318], [-1.923, 5.552, -4.318], [-11.539, 2.221, -4.318], [-13.462, 5.552, -4.318], [-7.693, 2.221, -4.318], [-9.616, 5.552, -4.318], [-3.846, 2.221, -1.963], [-5.77, 5.552, -1.963], [0.0, 2.221, -1.963], [-1.923, 5.552, -1.963], [-11.539, 2.221, -1.963], [-13.462, 5.552, -1.963], [-7.693, 2.221, -1.963], [-9.616, 5.552, -1.963], [-1.923, 3.331, -1.178], [-3.846, 0.0, -1.178], [-13.462, 3.331, -1.178], [0.0, 6.662, -1.178], [-9.616, 3.331, -1.178], [-11.539, 6.662, -1.178], [-5.77, 3.331, -1.178], [-7.693, 6.662, -1.178], [-1.923, 3.331, 1.178], [-3.846, 6.662, 1.178], [-13.462, 3.331, 1.178], [0.0, 6.662, 1.178], [-9.616, 3.331, 1.178], [-11.539, 6.662, 1.178], [-5.77, 3.331, 1.178], [-7.693, 6.662, 1.178], [0.0, 4.442, 1.963], [-1.923, 1.11, 1.963], [-11.539, 4.442, 1.963], [-13.462, 1.11, 1.963], [-7.693, 4.442, 1.963], [-9.616, 1.11, 1.963], [-3.846, 4.442, 1.963], [-5.77, 1.11, 1.963], [0.0, 4.442, 4.318], [-1.923, 1.11, 4.318], [-11.539, 4.442, 4.318], [-13.462, 1.11, 4.318], [-7.693, 4.442, 4.318], [-9.616, 1.11, 4.318], [-3.846, 4.442, 4.318], [-5.77, 1.11, 4.318], [-13.462, 5.552, 5.104], [0.0, 2.221, 5.104], [-9.616, 5.552, 5.104], [-11.539, 2.221, 5.104], [-5.77, 5.552, 5.104], [-7.693, 2.221, 5.104], [-1.923, 5.552, 5.104], [-3.846, 2.221, 5.104], [-11.628, 2.166, 7.427], [-1.873, 5.548, 7.412], [-9.673, 5.588, 7.46], [-7.536, 2.19, 7.475], [-3.746, 2.221, 7.414], [-13.459, 5.448, 7.434], [-5.665, 5.496, 7.502], [-0.061, 2.14, 7.542], [-7.646, 6.619, 8.088], [-3.743, 0.031, 8.239], [-11.621, 6.638, 8.264], [-13.521, 3.201, 8.266], [-1.93, 3.41, 8.31], [-15.333, 6.498, 8.325], [-10.003, 3.491, 8.475], [-5.574, 3.269, 8.368], [-8.401, 2.391, 9.561], [-8.058, -0.05, 10.249], [-3.456, 0.202, 10.565], [-12.003, 6.549, 10.618], [-2.138, 4.075, 10.616], [-13.561, 2.773, 10.609], [-10.997, 3.822, 10.686], [-15.015, 5.688, 10.589], [-4.687, 3.073, 10.652], [-8.22, 4.49, 10.673], [-0.581, 1.424, 10.974], [-9.832, 1.092, 10.901], [-6.083, 5.954, 11.135], [-7.05, 1.775, 11.207], [-15.482, 3.604, 11.67], [-13.027, 4.766, 11.652], [-2.679, 2.112, 11.711], [-1.602, 6.1, 11.718], [-13.913, 0.71, 11.721], [-4.027, 5.0, 11.759], [-10.036, 5.63, 11.734], [-11.694, 1.92, 11.773], [-6.406, 3.871, 11.975], [-5.058, 1.167, 11.906], [-9.034, 2.911, 11.972], [-0.663, 1.461, 13.304], [-13.56, 2.715, 13.262], [-14.846, 5.475, 13.289], [-2.018, 4.182, 13.301], [-11.014, 3.808, 13.304], [-12.135, 6.51, 13.285], [-9.636, 0.926, 13.357], [-4.481, 3.096, 13.418], [-8.308, 4.858, 13.399], [-5.855, 5.908, 13.448], [-3.261, 0.296, 13.387], [-7.118, 1.974, 13.473], [-15.444, 3.467, 13.794], [-14.081, 0.71, 13.811], [-12.907, 4.612, 13.799], [-2.602, 2.255, 13.849], [-1.37, 6.177, 13.845], [-10.258, 5.662, 13.841], [-11.627, 1.814, 13.847], [-3.895, 5.046, 13.892], [-6.444, 3.965, 13.99], [-9.049, 2.872, 13.951], [-5.145, 1.182, 13.965], [-7.755, 0.084, 14.013], [-13.501, 5.973, 14.825], [-0.696, 4.815, 14.834], [-14.767, 2.073, 14.839], [-12.263, 3.188, 14.845], [-1.952, 0.908, 14.881], [-9.686, 4.266, 14.885], [-3.214, 3.677, 14.912], [-10.962, 0.4, 14.879], [-4.51, 6.448, 14.943], [-5.785, 2.583, 14.953], [-8.422, 1.468, 14.966], [-7.102, 5.354, 14.976], [-15.411, 0.112, 15.43], [-14.154, 4.006, 15.43], [-12.871, 1.232, 15.467], [-2.596, 5.629, 15.49], [-1.299, 2.863, 15.446], [-6.448, 0.648, 15.546], [-5.143, 4.532, 15.533], [-3.85, 1.744, 15.516], [-9.064, 6.192, 15.523], [-7.758, 3.41, 15.535], [-11.595, 5.108, 15.442], [-10.354, 2.316, 15.486], [-13.514, 5.942, 16.974], [-12.264, 3.177, 16.984], [-10.984, 0.366, 17.0], [-0.664, 4.818, 16.97], [-14.78, 2.057, 16.978], [-4.497, 6.476, 17.021], [-3.197, 3.687, 17.002], [-1.921, 0.912, 16.99], [-7.114, 5.364, 17.028], [-5.8, 2.596, 17.025], [-9.702, 4.246, 17.002], [-8.417, 1.474, 17.024], [-15.406, 0.096, 17.56], [-14.147, 3.991, 17.574], [-12.88, 1.212, 17.588], [-2.572, 5.641, 17.586], [-1.289, 2.87, 17.568], [-6.449, 0.644, 17.597], [-5.142, 4.53, 17.597], [-3.849, 1.751, 17.591], [-9.059, 6.193, 17.597], [-7.758, 3.417, 17.598], [-11.619, 5.094, 17.578], [-10.352, 2.313, 17.582], [-14.779, 5.365, 18.581], [-13.51, 2.593, 18.599], [-12.255, 6.481, 18.602], [-1.921, 4.253, 18.584], [-0.657, 1.48, 18.577], [-5.794, 5.911, 18.57], [-4.495, 3.141, 18.577], [-3.208, 0.366, 18.587], [-8.413, 4.808, 18.577], [-7.104, 2.025, 18.569], [-10.986, 3.705, 18.583], [-9.703, 0.925, 18.582], [-1.291, 6.192, 19.167], [-15.403, 3.408, 19.18], [-14.148, 0.642, 19.187], [-3.844, 5.078, 19.168], [-2.568, 2.313, 19.164], [-7.744, 0.077, 19.148], [-6.446, 3.962, 19.145], [-5.145, 1.188, 19.151], [-10.349, 5.66, 19.173], [-9.062, 2.877, 19.149], [-12.882, 4.536, 19.195], [-11.613, 1.768, 19.191], [-14.798, 5.353, 20.714], [-13.508, 2.584, 20.741], [-12.239, 6.493, 20.733], [-1.924, 4.243, 20.691], [-0.679, 1.467, 20.695], [-5.788, 5.91, 20.632], [-4.497, 3.121, 20.647], [-3.222, 0.362, 20.677], [-8.408, 4.815, 20.646], [-7.117, 2.026, 20.627], [-10.96, 3.721, 20.693], [-9.673, 0.939, 20.66]]}}, {"contact_face": "(010)", "contact_strains_percent": [1.2, -6.8], "area_angstrom2": 89.7, "formula": "B66Ni91Si106", "electron_barrier_eV": 0.53, "hole_barrier_eV": 0.58, "interface_energy_J_per_m2": 0.15, "depth_of_the_deepest_atom_whose_bonding_differs_from_the_bulks_angstrom": 4.1, "k_mesh": [4, 2, 1], "largest_force_eV_per_angstrom": 0.072, "relaxation_settled": true, "thickest_mixed_layer_angstrom": 2.6, "contact_atoms": 157, "contact_atoms_over_3.6_angstrom_from_the_semiconductors": 102, "structure_from_the_learned_potential": {"lattice_angstrom": [[0.0, 6.662, 0.0], [-13.463, -3.331, 0.0], [6.623, 0.971, 36.619]], "species": ["B", "B", "B", "B", "B", "B", "B", "B", "B", "B", "B", "B", "B", "B", "B", "B", "B", "B", "B", "B", "B", "B", "Ni", "Ni", "Ni", "Ni", "Ni", "Ni", "Ni", "Ni", "Ni", "Ni", "Ni", "Ni", "Ni", "Ni", "Ni", "Ni", "Ni", "Ni", "Ni", "Ni", "Ni", "Ni", "Si", "Si", "Si", "Si", "Si", "Si", "Si", "Si", "Si", "Si", "Si", "Ni", "Si", "Ni", "Si", "Si", "Si", "Si", "Si", "Si", "Si", "Si", "Si", "Si", "Si", "Si", "Si", "Si", "Si", "Si", "Si", "Si", "Si", "Si", "Si", "Si", "Si", "Si", "Si", "Si", "Si", "Si", "Si", "Si", "Si", "Si", "Si", "Si", "Si", "Si", "Si", "Si", "Si", "Si", "Si", "Si", "Si", "Si", "Si", "Si", "Si", "Si", "Si", "Si", "Si", "Si", "Si", "Si", "Si", "Si", "Si", "Si", "Si", "Si", "Si", "Si", "Si", "Si", "Si", "Si", "Si", "Si", "Si", "Si", "Si", "Si", "Si", "Si", "Si", "Si", "Si", "Si", "Si", "Si", "Si", "Si", "Si", "Ni", "Ni", "Si", "Si", "Si", "Si", "Si", "Si", "Si", "Si", "Si", "Si", "Si", "Ni", "Ni", "Ni", "Ni", "Ni", "Ni", "Ni", "Ni", "Ni", "Ni", "Ni", "Ni", "Ni", "Ni", "Ni", "Ni", "Ni", "Ni", "Ni", "Ni", "Ni", "B", "B", "B", "B", "B", "B", "B", "B", "B", "B", "B", "B", "B", "B", "B", "B", "B", "B", "B", "B", "B", "B", "Ni", "Ni", "Ni", "Ni", "Ni", "Ni", "Ni", "Ni", "Ni", "Ni", "Ni", "Ni", "Ni", "Ni", "Ni", "Ni", "Ni", "Ni", "Ni", "Ni", "Ni", "Ni", "B", "B", "B", "B", "B", "B", "B", "B", "B", "B", "B", "B", "B", "B", "B", "B", "B", "B", "B", "B", "B", "B", "Ni", "Ni", "Ni", "Ni", "Ni", "Ni", "Ni", "Ni", "Ni", "Ni", "Ni", "Ni", "Ni", "Ni", "Ni", "Ni", "Ni", "Ni", "Ni", "Ni", "Ni", "Ni"], "cartesian_positions_angstrom": [[-0.021, 5.555, -15.153], [-2.511, 4.345, -15.165], [-1.245, 1.631, -15.15], [-3.722, 0.428, -15.14], [-4.963, 3.148, -15.104], [-12.26, -0.507, -15.093], [-11.016, 3.435, -15.07], [-6.199, -0.786, -15.072], [-7.372, 1.953, -15.026], [-9.846, 0.691, -15.016], [-8.614, -2.007, -15.001], [-1.874, 2.992, -14.149], [-3.109, 5.72, -14.154], [-0.635, 0.252, -14.147], [-12.897, 0.842, -14.089], [-4.329, 1.798, -14.087], [-5.594, 4.546, -14.044], [-11.63, -1.899, -14.032], [-10.449, 2.021, -14.012], [-6.746, 0.632, -14.016], [-7.959, 3.338, -13.978], [-9.272, -0.681, -13.97], [-1.277, 4.955, -13.642], [-12.26, 2.795, -13.572], [-4.929, -0.173, -13.566], [-2.469, 1.024, -13.582], [-3.766, 3.782, -13.548], [0.002, 2.179, -13.524], [-6.138, 2.638, -13.461], [-11.103, 0.029, -13.446], [-9.808, 3.929, -13.416], [-7.417, -1.256, -13.419], [-8.597, 1.327, -13.404], [-1.88, 3.049, -12.154], [-0.616, 0.116, -12.078], [-3.082, 5.735, -12.074], [-4.289, 1.759, -11.98], [-13.002, 0.922, -11.974], [-6.562, 0.751, -11.865], [-10.603, 1.9, -11.837], [-11.64, -2.089, -11.831], [-5.585, 4.711, -11.851], [-7.855, 3.497, -11.781], [-9.399, -0.797, -11.767], [-0.08, 2.174, -11.053], [-2.39, 1.022, -11.057], [-8.573, 1.337, -11.033], [-3.682, 3.777, -10.99], [-1.373, 4.952, -10.77], [-11.301, -0.04, -10.689], [-4.768, -0.153, -10.714], [-5.99, 2.73, -10.677], [-12.403, 2.736, -10.683], [-7.409, -1.039, -10.658], [-9.805, 3.768, -10.64], [-1.878, 2.856, -9.728], [-1.93, 0.76, -8.703], [-1.886, 5.061, -8.528], [-13.286, 2.96, -8.472], [-4.005, -0.37, -8.453], [-7.654, -0.301, -8.33], [-11.503, -0.184, -8.311], [-5.812, 2.997, -8.3], [-9.648, 3.228, -8.301], [-9.579, 0.956, -7.538], [-3.859, 4.096, -7.442], [-7.69, 4.204, -7.441], [-11.567, -2.384, -7.442], [-5.768, 0.83, -7.434], [-13.462, 0.805, -7.415], [-1.921, 2.698, -7.359], [-7.693, 4.442, -5.104], [-3.846, 4.442, -5.104], [-5.77, 1.11, -5.104], [0.0, 4.442, -5.104], [-1.923, 1.11, -5.104], [-9.616, 1.11, -5.104], [-11.539, -2.221, -5.104], [-5.77, -1.11, -4.318], [-1.923, 5.552, -4.318], [-3.846, 2.221, -4.318], [-11.539, 2.221, -4.318], [0.0, 2.221, -4.318], [-7.693, 2.221, -4.318], [-9.616, -1.11, -4.318], [-5.77, -1.11, -1.963], [-1.923, 5.552, -1.963], [-3.846, 2.221, -1.963], [-11.539, 2.221, -1.963], [0.0, 2.221, -1.963], [-7.693, 2.221, -1.963], [-9.616, -1.11, -1.963], [-3.846, 0.0, -1.178], [0.0, 6.662, -1.178], [-1.923, 3.331, -1.178], [-9.616, 3.331, -1.178], [-11.539, 0.0, -1.178], [-5.77, 3.331, -1.178], [-7.693, 0.0, -1.178], [-3.846, 0.0, 1.178], [0.0, 6.662, 1.178], [-1.923, 3.331, 1.178], [-9.616, 3.331, 1.178], [-11.539, 0.0, 1.178], [-5.77, 3.331, 1.178], [-7.693, 0.0, 1.178], [-1.923, 1.11, 1.963], [-11.539, -2.221, 1.963], [0.0, 4.442, 1.963], [-7.693, 4.442, 1.963], [-9.616, 1.11, 1.963], [-3.846, 4.442, 1.963], [-5.77, 1.11, 1.963], [-1.923, 1.11, 4.318], [-11.539, -2.221, 4.318], [0.0, 4.442, 4.318], [-7.693, 4.442, 4.318], [-9.616, 1.11, 4.318], [-3.846, 4.442, 4.318], [-5.77, 1.11, 4.318], [0.0, 2.221, 5.104], [-9.616, -1.11, 5.104], [-11.539, 2.221, 5.104], [-5.77, -1.11, 5.104], [-7.693, 2.221, 5.104], [-1.923, 5.552, 5.104], [-3.846, 2.221, 5.104], [-11.55, 0.786, 7.325], [-7.558, 2.467, 7.413], [-1.917, 5.799, 7.418], [-3.794, 2.357, 7.419], [-9.623, -0.661, 7.474], [-5.779, -0.981, 7.518], [-0.022, 2.662, 7.44], [-3.852, 0.141, 8.216], [-9.364, 3.674, 8.291], [-2.014, 3.637, 8.276], [-7.633, 0.335, 8.293], [-5.632, 3.427, 8.334], [-0.25, 0.53, 8.406], [-11.572, 2.826, 8.625], [-10.566, -1.496, 9.477], [-11.842, 0.7, 9.63], [-3.791, -0.129, 10.557], [-1.222, 0.893, 10.605], [-8.759, 3.942, 10.659], [-5.087, 2.702, 10.621], [-7.598, 0.892, 10.636], [-2.524, 3.728, 10.633], [-11.229, 2.622, 10.947], [-12.379, -1.213, 10.876], [-0.123, 4.822, 10.933], [-9.861, -0.021, 11.022], [-6.651, -1.409, 11.159], [-3.172, 1.766, 11.684], [-4.459, 4.643, 11.727], [-5.63, 0.62, 11.755], [-2.007, 5.716, 11.771], [-6.967, 3.052, 11.845], [-9.264, 2.006, 11.893], [-0.797, 2.792, 11.905], [-10.535, -2.047, 11.952], [-13.019, 3.507, 12.012], [-11.775, 0.691, 12.08], [-5.015, 2.542, 13.354], [-2.625, 3.713, 13.342], [-3.818, -0.174, 13.366], [-6.307, 5.195, 13.427], [-7.489, 1.134, 13.447], [-9.87, -0.027, 13.466], [-8.671, 4.011, 13.458], [-0.208, 4.837, 13.454], [-1.413, 0.913, 13.468], [-12.407, -1.236, 13.505], [-11.164, 2.701, 13.497], [-3.205, 1.742, 13.935], [-4.412, 4.488, 13.93], [-5.626, 0.526, 13.946], [-6.883, 3.194, 13.962], [-2.029, 5.628, 13.969], [-9.292, 1.983, 14.001], [-0.811, 2.874, 14.002], [-10.542, -1.967, 14.022], [-13.026, 3.47, 14.058], [-11.791, 0.74, 14.068], [-8.092, -0.746, 14.087], [-6.241, 1.874, 14.971], [-3.807, 3.09, 14.961], [-5.006, -0.837, 14.978], [-1.426, 4.237, 15.01], [-9.917, 3.342, 15.031], [-2.628, 0.329, 15.007], [-8.696, 0.634, 15.046], [-7.473, 4.566, 15.042], [-11.169, -0.608, 15.061], [-0.187, 1.508, 15.054], [-12.417, 2.108, 15.058], [-6.833, -0.097, 15.629], [-5.628, 3.846, 15.588], [-4.425, 1.121, 15.598], [-9.336, -1.349, 15.657], [-8.082, 2.606, 15.619], [-11.78, -2.573, 15.643], [-10.55, 1.373, 15.636], [-0.797, 6.192, 15.638], [-13.038, 0.142, 15.642], [-3.214, 5.022, 15.618], [-2.01, 2.279, 15.629], [-5.018, -0.857, 17.159], [-3.816, 3.07, 17.158], [-2.609, 0.327, 17.166], [-7.467, 4.58, 17.162], [-6.241, 1.878, 17.154], [-9.942, 3.337, 17.172], [-8.702, 0.632, 17.166], [-12.412, 2.116, 17.181], [-11.184, -0.599, 17.182], [-1.396, 4.241, 17.176], [-0.176, 1.505, 17.182], [-6.849, -0.106, 17.755], [-5.626, 3.834, 17.758], [-4.415, 1.103, 17.769], [-9.328, -1.342, 17.762], [-8.088, 2.606, 17.754], [-11.799, -2.573, 17.774], [-10.566, 1.372, 17.763], [-0.792, 6.209, 17.788], [-13.032, 0.15, 17.782], [-3.203, 5.024, 17.785], [-2.0, 2.283, 17.791], [-6.235, 5.19, 18.767], [-5.021, 2.461, 18.777], [-3.808, -0.273, 18.791], [-8.708, 3.965, 18.758], [-7.469, 1.249, 18.757], [-11.186, 2.737, 18.775], [-9.945, 0.021, 18.765], [-0.178, 4.852, 18.795], [-12.413, -1.205, 18.786], [-2.598, 3.651, 18.803], [-1.397, 0.919, 18.806], [-8.086, -0.725, 19.347], [-6.855, 3.216, 19.356], [-5.629, 0.488, 19.377], [-10.566, -1.95, 19.359], [-9.331, 1.994, 19.348], [-13.034, 3.501, 19.397], [-11.801, 0.772, 19.376], [-1.994, 5.62, 19.42], [-0.778, 2.889, 19.412], [-4.406, 4.414, 19.401], [-3.204, 1.686, 19.414], [-6.237, 5.187, 20.903], [-5.026, 2.446, 20.928], [-3.808, -0.281, 20.957], [-8.713, 3.969, 20.869], [-7.477, 1.235, 20.88], [-11.195, 2.736, 20.898], [-9.948, 0.019, 20.888], [-0.17, 4.867, 20.951], [-12.402, -1.194, 20.924], [-2.578, 3.641, 20.985], [-1.396, 0.938, 20.986]]}, "structure_relaxed_in_r2scan": {"lattice_angstrom": [[0.0, 6.662, 0.0], [-13.463, -3.331, 0.0], [6.624, 0.967, 36.647]], "species": ["B", "B", "B", "B", "B", "B", "B", "B", "B", "B", "B", "B", "B", "B", "B", "B", "B", "B", "B", "B", "B", "B", "Ni", "Ni", "Ni", "Ni", "Ni", "Ni", "Ni", "Ni", "Ni", "Ni", "Ni", "Ni", "Ni", "Ni", "Ni", "Ni", "Ni", "Ni", "Ni", "Ni", "Ni", "Ni", "Si", "Si", "Si", "Si", "Si", "Si", "Si", "Si", "Si", "Si", "Si", "Ni", "Si", "Ni", "Si", "Si", "Si", "Si", "Si", "Si", "Si", "Si", "Si", "Si", "Si", "Si", "Si", "Si", "Si", "Si", "Si", "Si", "Si", "Si", "Si", "Si", "Si", "Si", "Si", "Si", "Si", "Si", "Si", "Si", "Si", "Si", "Si", "Si", "Si", "Si", "Si", "Si", "Si", "Si", "Si", "Si", "Si", "Si", "Si", "Si", "Si", "Si", "Si", "Si", "Si", "Si", "Si", "Si", "Si", "Si", "Si", "Si", "Si", "Si", "Si", "Si", "Si", "Si", "Si", "Si", "Si", "Si", "Si", "Si", "Si", "Si", "Si", "Si", "Si", "Si", "Si", "Si", "Si", "Si", "Si", "Si", "Si", "Ni", "Ni", "Si", "Si", "Si", "Si", "Si", "Si", "Si", "Si", "Si", "Si", "Si", "Ni", "Ni", "Ni", "Ni", "Ni", "Ni", "Ni", "Ni", "Ni", "Ni", "Ni", "Ni", "Ni", "Ni", "Ni", "Ni", "Ni", "Ni", "Ni", "Ni", "Ni", "B", "B", "B", "B", "B", "B", "B", "B", "B", "B", "B", "B", "B", "B", "B", "B", "B", "B", "B", "B", "B", "B", "Ni", "Ni", "Ni", "Ni", "Ni", "Ni", "Ni", "Ni", "Ni", "Ni", "Ni", "Ni", "Ni", "Ni", "Ni", "Ni", "Ni", "Ni", "Ni", "Ni", "Ni", "Ni", "B", "B", "B", "B", "B", "B", "B", "B", "B", "B", "B", "B", "B", "B", "B", "B", "B", "B", "B", "B", "B", "B", "Ni", "Ni", "Ni", "Ni", "Ni", "Ni", "Ni", "Ni", "Ni", "Ni", "Ni", "Ni", "Ni", "Ni", "Ni", "Ni", "Ni", "Ni", "Ni", "Ni", "Ni", "Ni"], "cartesian_positions_angstrom": [[-0.024, 5.556, -15.155], [-2.511, 4.345, -15.174], [-1.251, 1.627, -15.165], [-3.724, 0.427, -15.144], [-4.972, 3.15, -15.108], [-12.257, -0.507, -15.108], [-11.022, 3.429, -15.083], [-6.194, -0.774, -15.086], [-7.36, 1.968, -15.049], [-9.856, 0.686, -15.047], [-8.614, -2.002, -15.029], [-1.878, 2.988, -14.157], [-3.109, 5.716, -14.158], [-0.639, 0.248, -14.151], [-12.89, 0.854, -14.09], [-4.342, 1.789, -14.078], [-5.601, 4.548, -14.044], [-11.625, -1.896, -14.04], [-10.459, 2.019, -14.027], [-6.736, 0.637, -14.034], [-7.952, 3.348, -13.99], [-9.28, -0.682, -13.991], [-1.278, 4.941, -13.643], [-12.261, 2.795, -13.581], [-4.931, -0.163, -13.579], [-2.47, 1.024, -13.596], [-3.764, 3.776, -13.565], [-0.006, 2.185, -13.546], [-6.144, 2.636, -13.451], [-11.104, 0.035, -13.459], [-9.806, 3.939, -13.45], [-7.422, -1.268, -13.459], [-8.598, 1.331, -13.456], [-1.881, 3.034, -12.146], [-0.61, 0.119, -12.075], [-3.089, 5.726, -12.084], [-4.291, 1.752, -11.953], [-12.989, 0.937, -11.955], [-6.542, 0.733, -11.852], [-10.616, 1.91, -11.835], [-11.621, -2.09, -11.837], [-5.614, 4.729, -11.845], [-7.86, 3.556, -11.764], [-9.404, -0.804, -11.778], [-0.076, 2.176, -11.094], [-2.384, 0.992, -11.028], [-8.567, 1.364, -11.142], [-3.694, 3.78, -11.032], [-1.395, 4.946, -10.769], [-11.293, -0.047, -10.694], [-4.745, -0.175, -10.696], [-6.006, 2.735, -10.682], [-12.413, 2.751, -10.664], [-7.443, -0.988, -10.628], [-9.803, 3.75, -10.621], [-1.875, 2.86, -9.711], [-1.932, 0.738, -8.683], [-1.884, 5.045, -8.507], [-13.277, 2.973, -8.465], [-4.0, -0.361, -8.432], [-7.643, -0.337, -8.315], [-11.502, -0.188, -8.322], [-5.818, 2.983, -8.312], [-9.654, 3.224, -8.286], [-9.577, 0.936, -7.542], [-3.876, 4.089, -7.442], [-7.686, 4.183, -7.42], [-11.566, -2.383, -7.43], [-5.774, 0.818, -7.424], [-13.445, 0.812, -7.417], [-1.918, 2.713, -7.364], [-7.693, 4.442, -5.104], [-3.846, 4.442, -5.104], [-5.77, 1.11, -5.104], [0.0, 4.442, -5.104], [-1.923, 1.11, -5.104], [-9.616, 1.11, -5.104], [-11.539, -2.221, -5.104], [-5.77, -1.11, -4.318], [-1.923, 5.552, -4.318], [-3.846, 2.221, -4.318], [-11.539, 2.221, -4.318], [0.0, 2.221, -4.318], [-7.693, 2.221, -4.318], [-9.616, -1.11, -4.318], [-5.77, -1.11, -1.963], [-1.923, 5.552, -1.963], [-3.846, 2.221, -1.963], [-11.539, 2.221, -1.963], [0.0, 2.221, -1.963], [-7.693, 2.221, -1.963], [-9.616, -1.11, -1.963], [-3.846, 0.0, -1.178], [0.0, 6.662, -1.178], [-1.923, 3.331, -1.178], [-9.616, 3.331, -1.178], [-11.539, 0.0, -1.178], [-5.77, 3.331, -1.178], [-7.693, 0.0, -1.178], [-3.846, 0.0, 1.178], [0.0, 6.662, 1.178], [-1.923, 3.331, 1.178], [-9.616, 3.331, 1.178], [-11.539, 0.0, 1.178], [-5.77, 3.331, 1.178], [-7.693, 0.0, 1.178], [-1.923, 1.11, 1.963], [-11.539, -2.221, 1.963], [0.0, 4.442, 1.963], [-7.693, 4.442, 1.963], [-9.616, 1.11, 1.963], [-3.846, 4.442, 1.963], [-5.77, 1.11, 1.963], [-1.923, 1.11, 4.318], [-11.539, -2.221, 4.318], [0.0, 4.442, 4.318], [-7.693, 4.442, 4.318], [-9.616, 1.11, 4.318], [-3.846, 4.442, 4.318], [-5.77, 1.11, 4.318], [0.0, 2.221, 5.104], [-9.616, -1.11, 5.104], [-11.539, 2.221, 5.104], [-5.77, -1.11, 5.104], [-7.693, 2.221, 5.104], [-1.923, 5.552, 5.104], [-3.846, 2.221, 5.104], [-11.542, 0.773, 7.3], [-7.544, 2.468, 7.404], [-1.91, 5.796, 7.412], [-3.78, 2.366, 7.407], [-9.615, -0.667, 7.471], [-5.771, -0.971, 7.52], [-0.025, 2.653, 7.448], [-3.84, 0.148, 8.216], [-9.359, 3.678, 8.288], [-2.005, 3.636, 8.283], [-7.636, 0.336, 8.301], [-5.616, 3.421, 8.332], [-0.24, 0.513, 8.417], [-11.554, 2.817, 8.581], [-10.599, -1.52, 9.5], [-11.845, 0.694, 9.607], [-3.798, -0.133, 10.553], [-1.217, 0.867, 10.609], [-8.767, 3.924, 10.66], [-5.066, 2.728, 10.606], [-7.585, 0.854, 10.636], [-2.556, 3.735, 10.619], [-11.222, 2.647, 10.911], [-12.402, -1.191, 10.913], [-0.129, 4.815, 10.955], [-9.839, -0.058, 11.03], [-6.646, -1.43, 11.209], [-3.2, 1.761, 11.678], [-4.462, 4.648, 11.729], [-5.626, 0.618, 11.759], [-2.024, 5.704, 11.779], [-6.977, 2.978, 11.786], [-9.268, 1.982, 11.879], [-0.848, 2.793, 11.88], [-10.54, -2.04, 11.95], [-13.003, 3.489, 12.007], [-11.734, 0.725, 12.057], [-5.019, 2.545, 13.376], [-2.635, 3.718, 13.363], [-3.814, -0.183, 13.384], [-6.306, 5.186, 13.451], [-7.49, 1.147, 13.461], [-9.863, -0.024, 13.468], [-8.65, 4.01, 13.432], [-0.192, 4.814, 13.461], [-1.409, 0.91, 13.461], [-12.421, -1.216, 13.494], [-11.16, 2.707, 13.507], [-3.203, 1.744, 13.933], [-4.411, 4.495, 13.946], [-5.619, 0.53, 13.945], [-6.889, 3.184, 13.961], [-2.028, 5.625, 13.971], [-9.287, 1.988, 13.992], [-0.829, 2.864, 13.994], [-10.537, -1.963, 14.012], [-13.028, 3.473, 14.053], [-11.778, 0.746, 14.063], [-8.087, -0.746, 14.088], [-6.241, 1.87, 14.983], [-3.808, 3.093, 14.978], [-5.004, -0.834, 14.994], [-1.428, 4.239, 15.015], [-9.908, 3.348, 15.023], [-2.622, 0.335, 15.01], [-8.694, 0.631, 15.056], [-7.481, 4.552, 15.051], [-11.165, -0.604, 15.05], [-0.195, 1.509, 15.048], [-12.413, 2.113, 15.058], [-6.837, -0.103, 15.639], [-5.634, 3.841, 15.607], [-4.419, 1.123, 15.611], [-9.334, -1.346, 15.665], [-8.087, 2.6, 15.644], [-11.78, -2.563, 15.644], [-10.542, 1.38, 15.646], [-0.799, 6.2, 15.648], [-13.044, 0.146, 15.639], [-3.21, 5.026, 15.641], [-2.012, 2.281, 15.65], [-5.02, -0.858, 17.169], [-3.818, 3.078, 17.178], [-2.607, 0.331, 17.182], [-7.471, 4.571, 17.171], [-6.241, 1.863, 17.158], [-9.945, 3.344, 17.172], [-8.703, 0.626, 17.176], [-12.409, 2.127, 17.173], [-11.185, -0.584, 17.172], [-1.393, 4.243, 17.185], [-0.172, 1.51, 17.182], [-6.852, -0.112, 17.763], [-5.634, 3.828, 17.762], [-4.419, 1.099, 17.771], [-9.334, -1.341, 17.769], [-8.092, 2.601, 17.763], [-11.793, -2.564, 17.776], [-10.564, 1.377, 17.769], [-0.785, 6.214, 17.791], [-13.025, 0.156, 17.779], [-3.201, 5.025, 17.792], [-1.996, 2.288, 17.796], [-6.241, 5.186, 18.782], [-5.028, 2.453, 18.789], [-3.811, -0.275, 18.806], [-8.713, 3.961, 18.769], [-7.471, 1.246, 18.774], [-11.186, 2.736, 18.786], [-9.952, 0.015, 18.779], [-0.169, 4.858, 18.801], [-12.404, -1.2, 18.791], [-2.593, 3.651, 18.823], [-1.391, 0.924, 18.821], [-8.092, -0.725, 19.368], [-6.862, 3.216, 19.371], [-5.633, 0.48, 19.391], [-10.562, -1.961, 19.378], [-9.334, 1.987, 19.368], [-13.031, 3.507, 19.4], [-11.799, 0.771, 19.388], [-1.991, 5.622, 19.425], [-0.774, 2.902, 19.418], [-4.406, 4.399, 19.404], [-3.205, 1.678, 19.421], [-6.239, 5.182, 20.913], [-5.033, 2.44, 20.928], [-3.811, -0.292, 20.954], [-8.714, 3.961, 20.878], [-7.474, 1.24, 20.894], [-11.198, 2.732, 20.91], [-9.96, 0.01, 20.902], [-0.164, 4.871, 20.954], [-12.395, -1.189, 20.923], [-2.576, 3.642, 20.995], [-1.395, 0.943, 20.991]]}}], "notes_on_the_results": {"notes": ["in all of its cells the two crystals have mixed, so the interface isn't abrupt: the barrier there is that of the mixed layer found, and not of the contact's own crystal and face, and the interface energy includes the heat of that reaction, as far as this thin cell and short search let it go", "the search could add or remove atoms at the chemical potentials given, as if from a reservoir, and the interface energy includes what that gained; had the two crystals been their only source, with pure elements left over, the same cells would give 0.70 J/m², or less if those elements reacted in turn"]}, "run_times": ["structure search with the learned potential PET-MAD, 8 runs (231 to 323 atoms): 1,282 to 2,183 s each on 16 vCPUs (AMD EPYC).", "r²SCAN relaxation in our DFT code, 2 runs (263 to 289 atoms): 386 to 843 s each on 16 vCPUs (AMD EPYC, Intel Xeon).", "r²SCAN single point in our DFT code (289 atoms): 653 s on 60 vCPUs (AMD EPYC).", "r²SCAN single point in our DFT code (263 atoms): 235 s on 16 vCPUs (AMD EPYC)."]}